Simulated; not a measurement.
{"material": "amorphous Co₆₂P₂₅B₁₃", "nominal_atomic_percent": {"B": 13.0, "Co": 62.0, "P": 25.0}, "how_its_cells_were_made": "The learned potential PET-OMat-S 1.0 cooled 4 melts of about 100 atoms (starting temperature 2300 to 2500 K) at 64 to 69 K/ps, with its pressure corrected to DFT's, to 45% of their starting temperature, and then to 300 K in a few ps. VASP, in r²SCAN at one k-point, with collinear spin from a ferromagnetic start, then relaxed each glass's atoms and volume at 0 K. So fast a quench leaves more disorder than a real glass has, and the composition may really crystallise or unmix.", "cell": "Number 4 of 4. One cell's values scatter about the glass's.", "atoms_in_the_cell": {"B": 13, "Co": 62, "P": 25}, "structure": {"method": "A learned potential's quench, relaxed in r²SCAN by VASP.", "cubic_cell_side_angstrom": 10.12, "positions_angstrom": {"B": [[9.28, 5.03, 7.35], [4.01, 3.35, 1.48], [2.0, 9.86, 9.92], [3.88, 8.43, 1.97], [4.97, 3.31, 8.33], [6.56, 0.56, 7.74], [7.64, 6.45, 9.68], [7.19, 7.71, 6.59], [2.38, 9.89, 4.08], [6.02, 5.61, 10.03], [5.72, 9.15, 3.85], [5.53, 8.67, 9.69], [5.45, 0.77, 4.46]], "Co": [[4.13, 0.23, 2.89], [9.8, 9.86, 3.1], [0.29, 6.44, 6.44], [3.26, 3.21, 3.31], [1.07, 8.19, 4.23], [5.14, 1.46, 6.53], [7.76, 5.56, 3.33], [5.97, 8.88, 1.67], [2.65, 6.77, 2.26], [7.88, 5.82, 5.96], [8.35, 8.01, 2.31], [3.92, 9.59, 0.38], [4.18, 9.32, 5.16], [7.68, 4.89, 0.9], [2.75, 7.3, 6.16], [1.92, 4.29, 1.55], [7.24, 7.81, 4.44], [6.07, 0.48, 9.73], [7.2, 0.2, 3.35], [5.36, 7.36, 5.97], [5.44, 4.78, 2.37], [2.64, 1.7, 1.16], [0.74, 0.31, 5.34], [7.62, 8.53, 9.84], [7.29, 1.94, 1.38], [5.53, 2.31, 3.0], [0.26, 6.01, 2.86], [9.59, 2.9, 0.61], [4.57, 5.27, 8.72], [8.56, 7.01, 8.02], [1.84, 7.83, 0.13], [2.54, 8.93, 8.13], [4.69, 7.03, 0.62], [6.12, 7.19, 8.5], [4.98, 9.4, 7.78], [0.99, 4.08, 6.9], [5.66, 4.17, 6.36], [2.05, 9.41, 2.05], [9.06, 8.6, 5.94], [1.6, 1.45, 3.27], [3.22, 1.2, 8.93], [3.42, 3.14, 7.18], [10.03, 4.56, 4.8], [9.92, 9.41, 0.63], [6.72, 9.72, 5.87], [9.25, 3.18, 8.23], [8.36, 0.86, 9.13], [3.82, 5.41, 4.6], [9.45, 6.75, 0.41], [0.87, 4.69, 9.47], [9.14, 2.13, 3.24], [6.74, 2.49, 7.92], [5.06, 7.31, 3.32], [7.02, 2.16, 4.99], [3.3, 3.58, 9.74], [5.66, 3.51, 0.11], [7.23, 4.86, 8.44], [3.06, 1.45, 5.12], [2.29, 6.19, 8.26], [0.75, 1.17, 9.44], [10.04, 9.18, 8.28], [9.41, 2.29, 5.85]], "P": [[3.15, 7.63, 4.18], [9.25, 6.8, 4.51], [6.03, 5.7, 4.63], [4.09, 7.35, 7.85], [7.9, 10.03, 1.28], [1.24, 2.71, 5.09], [7.73, 3.03, 9.74], [9.89, 4.83, 1.21], [6.6, 6.69, 1.77], [9.88, 1.14, 7.55], [7.38, 3.44, 3.03], [2.74, 5.11, 6.43], [0.53, 7.9, 1.99], [4.68, 2.97, 4.9], [2.92, 5.7, 0.19], [7.91, 9.2, 7.8], [3.25, 0.45, 6.94], [0.37, 1.22, 1.55], [1.64, 2.87, 8.57], [1.91, 4.87, 3.63], [1.09, 8.62, 6.5], [7.86, 3.69, 6.41], [0.45, 7.01, 8.76], [8.67, 0.48, 4.91], [4.88, 1.45, 1.1]]}}, "density": {"method": "The volume that VASP's r²SCAN gave after the learned potential's quench.", "known_error": "Against 31 measured amorphous metals it was 3% high on average, and its root-mean-square error in a change was 9%.", "g_per_cm3": 7.32}}